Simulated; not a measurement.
{"formula": "C16H12F4N2O3S", "space_group": "P-1", "property": "orbital make-up of the electronic states", "method": {"name": "r²SCAN+rVV10, with Löwdin's projections of the states", "program": "our DFT code", "known_error": "In our tests on 61 crystals, our DFT code and VASP agreed within 0.05 eV on a centre and 1 point on a share nine times in ten, but another choice of orbitals often changes a share by 10 to 60% of itself, and typically moves a centre by 0.1 eV, or by 0.3 for an early metal's d and 0.7 for a metal's p."}, "notes": ["Our DFT code projects the states on free atoms' orbitals, made orthogonal by Löwdin's method, and our own script averages over energy, so counts and shares are approximate.", "A shell's centre is the mean energy of the middle 80% of its filled states, over all its element's atoms, and its marks are the means around their 10% and 90% points. Its count includes its share of the bonds, so a formally empty shell has one too.", "Energies are from the valence-band top, and states are counted down to −12 eV. A shell may have gaps between its marks, so its centre is a mean and needn't be a level. Weight in a distant band can pull a mark far out, and the centre too.", "The shares of the highest filled and the lowest empty state are means over any states that are degenerate with them. Those within 0.3 eV can differ, since a flatter band nearby can outweigh that state.", "The rest of the states lies in shells that aren't named, such as most elements' outer s, or in no orbital, as between the atoms.", "The remaining notes are on the crystal's structure and ground state.", "In a crystal of molecules, the gap in r²SCAN+rVV10 was typically 35 to 45% narrower than by G₀W₀ in our tests."], "caution": "Some of these results are doubtful; see the notes after them.", "values": {"filled_shells": {"C 2p": {"electrons_per_atom": 2.6, "centre_eV": -5.0, "lower_mark_eV": -9.5, "upper_mark_eV": -0.7}, "H 1s": {"electrons_per_atom": 0.6, "centre_eV": -6.0, "lower_mark_eV": -9.7, "upper_mark_eV": -2.9}, "O 2p": {"electrons_per_atom": 4.7, "centre_eV": -3.26, "lower_mark_eV": -7.6, "upper_mark_eV": -0.7}, "N 2p": {"electrons_per_atom": 3.9, "centre_eV": -5.12, "lower_mark_eV": -10.5, "upper_mark_eV": -0.6}, "S 3p": {"electrons_per_atom": 3.7, "centre_eV": -3.21, "lower_mark_eV": -7.1, "upper_mark_eV": -0.9}, "F 2p": {"electrons_per_atom": 5.2, "centre_eV": -6.13, "lower_mark_eV": -9.8, "upper_mark_eV": -4.0}}, "shares_within_0.3_eV_of_the_valence_band_top_percent": {"C 2p": 64, "N 2p": 18, "O 2p": 10, "F 2p": 4, "H 1s": 3, "the rest": 2}, "shares_within_0.3_eV_of_the_conduction_band_bottom_percent": {"C 2p": 65, "O 2p": 18, "S 3p": 12, "H 1s": 1, "the rest": 4}, "shares_of_the_highest_filled_state_percent": {"C 2p": 54, "N 2p": 32, "O 2p": 7, "H 1s": 4, "F 2p": 2, "the rest": 2}, "shares_of_the_lowest_empty_state_percent": {"C 2p": 65, "O 2p": 17, "S 3p": 13, "the rest": 4}}, "structure": {"cell": {"a": 6.532, "b": 10.367, "c": 12.081, "alpha": 77.43, "beta": 79.48, "gamma": 72.45}, "sites": [["C", "2i", -0.0087, 0.4735, 0.3438], ["C", "2i", 0.084, 0.3337, 0.3446], ["C", "2i", 0.1115, 0.5566, 0.36], ["C", "2i", 0.2087, 0.5922, 0.0636], ["C", "2i", 0.2421, 0.9291, 0.378], ["C", "2i", 0.2708, 0.128, 0.836], ["C", "2i", 0.2995, 0.8488, 0.7867], ["C", "2i", 0.3034, 0.756, 0.8953], ["C", "2i", 0.2984, 0.2737, 0.3651], ["C", "2i", 0.3245, 0.4943, 0.3776], ["C", "2i", 0.3846, 0.6329, 0.0745], ["C", "2i", 0.4027, 0.0753, 0.7273], ["C", "2i", 0.401, 0.1212, 0.3702], ["C", "2i", 0.421, 0.3552, 0.3828], ["C", "2i", 0.4396, 0.7256, 0.9783], ["C", "2i", 0.4825, 0.916, 0.7464], ["H", "2i", -0.011, 0.2703, 0.3312], ["H", "2i", 0.0427, 0.6652, 0.3613], ["H", "2i", 0.1338, 0.5218, 0.1248], ["H", "2i", 0.1118, 0.081, 0.4687], ["H", "2i", 0.1771, 0.4813, 0.6687], ["H", "2i", 0.1507, 0.0985, 0.6463], ["H", "2i", 0.3996, 0.1164, 0.1928], ["H", "2i", 0.4293, 0.7755, 0.3002], ["H", "2i", 0.4136, 0.6885, 0.5979], ["H", "2i", 0.4713, 0.5957, 0.1484], ["H", "2i", 0.4274, 0.2301, 0.0294], ["H", "2i", 0.4758, 0.9111, 0.5714], ["O", "2i", 0.1007, 0.8676, 0.4176], ["O", "2i", 0.1551, 0.873, 0.7266], ["O", "2i", 0.2781, 0.1331, 0.6374], ["N", "2i", 0.2399, 0.0453, 0.4098], ["N", "2i", 0.4069, 0.8771, 0.2972], ["S", "2i", 0.1078, 0.6675, 0.9377], ["F", "2i", 0.0701, 0.1138, 0.8508], ["F", "2i", 0.2538, 0.2627, 0.8277], ["F", "2i", 0.3614, 0.0618, 0.9309], ["F", "2i", 0.4463, 0.5743, 0.3912]], "relaxed_in": "r²SCAN+rVV10", "starting_structure": "a measured one from the Crystallography Open Database"}, "ground_state": {"method": "r²SCAN+rVV10", "program": "our DFT code", "energy_above_hull_meV_per_atom": 273, "magnetic_order": "none"}, "notes_on_the_results": {"notes": ["What a shell has below the lowest energy that is counted, as in the 2s bands of N, O and F, is left out, so its count can be short. That limit may run through a band here, so the marks and centres of N 2p may depend on it.", "The remaining notes are on the crystal's structure and ground state.", "Its volume ends 5% smaller than in the measured structure from which it began. The calculation leaves out thermal and zero-point expansion."]}, "run_times": {"this_property": ["Our DFT code, r²SCAN+rVV10 single point with density of states (76 atoms, 36 k-points, 270-point k-mesh for the density of states): 4.6 min on 16 vCPUs (Intel Xeon)."]}}